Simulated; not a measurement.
{"formula": "Lu2Cu2In", "space_group": "P4/mbm", "property": "optical response and colour of a metal", "method": {"name": "r²SCAN", "program": "dft", "known_error": "In our tests on 21 metals, its reflectance near 633 nm missed the measured one by 4 percentage points in the median, but by 19 to 28 in copper, TiN and AuAl₂, and in an earlier test by 38 in VN."}, "notes": ["The spectrum is that of independent particles, without local fields or spin–orbit coupling. The free electrons' damping isn't calculated, but taken as 0.1 eV. The transitions between bands are smeared by 0.1 eV, and their lifetimes, which would smooth peaks and dips, are left out.", "A reflectance is a flat surface's at normal incidence, and the colour is that of its mirror reflection in daylight. They and ε are means over polarisations. The film is free-standing and has that mean ε, and the sunlight is AM1.5G. The sphere is far smaller than the wavelength, and a value for a range is a mean over photon energy. The dip is the lowest clear local minimum from 390 to 750 nm, and its place is only rough.", "r²SCAN puts the filled d bands of Cu too high, so any transitions from them begin too low, in a true metal by some tenths of an eV.", "The lowest plasmon is taken as the first energy at which ε₁ rises through zero with an ε₂ under 2, or under 5 if that zero is sharp. The strongest peak of energy loss can lie far higher. Over 8 eV ε₁ often grazes zero, so the plasmon can be many eV wide, and another zero could have counted. Its energy hasn't been tested against measurement."], "values": {"unscreened_plasma_energy_of_free_electrons_eV": 4.53, "least_unscreened_plasma_energy_over_polarisations_eV": 3.71, "polarisation_of_plasmon_and_onset": "along c", "lowest_plasmon_eV": 14.18, "interband_onset_eV": null, "reflectance_percent": {"450 nm": 46, "550 nm": 56, "633 nm": 62, "650 nm": 62}, "permittivity_at_633_nm": {"ε1": -3.6, "ε2": 16}, "dip_in_reflectance": {"wavelength_nm": 480, "reflectance_percent": 42}, "interband_ε2": {"0.5 eV": 55, "0.75 eV": 31, "1 eV": 30, "1.25 eV": 27, "1.5 eV": 21, "2 eV": 16, "3 eV": 11, "5 eV": 6.0}, "plasmonic_quality_−ε1/ε2_at_633_nm": 0.22, "colour_CIELAB": {"L*": 79, "a*": 5, "b*": 11, "C*": 12}, "sunlight_absorbed_by_an_opaque_piece_percent": 38, "daylight_through_a_10_nm_film_percent": 32, "width_of_hyperbolic_range_eV": 0.0, "absorption_of_a_small_sphere_in_water_um2_per_um3": {"400 to 700 nm": 21, "700 to 1350 nm": 4.9}, "mean_interband_ε2_from_800_to_2500_nm": 30}, "structure": {"cell": {"a": 7.349, "c": 3.644}, "sites": [["Lu", "4g", 0.1704, 0.6704, 0], ["Cu", "4h", 0.3783, 0.8783, 0.5], ["In", "2b", 0, 0, 0.5]], "relaxed_in": "r²SCAN", "starting_structure": "a calculated one from the Materials Project"}, "ground_state": {"method": "r²SCAN", "program": "dft", "energy_above_hull_meV_per_atom": 0, "magnetic_order": "none"}, "notes_on_the_results": {"notes": ["The free electrons' plasma energy is 4.53 eV (3.7 across c and 5.8 along c). The plasmon is given for light polarised along c, where the crystal conducts best. That polarisation's ε₁ first rises through zero at 2.44 eV, but with an ε₂ of 5.4 that is too damped to count as a plasmon. The lowest zero that is sharp, or has little loss, is the plasmon at 14.18 eV.", "For light polarised along c, the ε₂ of the transitions between bands is already over 1 at 0.3 eV, the lowest energy that is looked at, so no onset is given. A clear window, in which it stays under 1 just above the plasmon, is looked for only where the plasmon lies under 5 eV.", "At 633 nm, by axis, ε is −0.61 + 21i across c and −9.5 + 5.1i along c. Depending on the polarisation, it reflects 55% across c and 76% along c, a contrast of 21 points.", "Between 0.5 and 5 eV, a small sphere of it in water absorbs with its most prominent peak at 2.26 eV, where its cross-section for each volume is 26 μm² per μm³ and ε is −2.7 + 4.6i for the polarisation that absorbs most. By 5 eV that cross-section has risen further, to 85. The sphere's plasmon needs ε₁ near −3.5 and a small ε₂.", "From 2.44 eV to 2.94 eV, ε₁ is negative for one polarisation and positive for another, and that is the widest of several such stretches. But to count as hyperbolic it has to be larger in size than ε₂ in both, and no such range is 0.05 eV wide. Within that stretch it comes nearest at 2.84 eV, where ε is −2.6 + 13i across c and 2.6 + 13i along c."]}, "run_times": {"this_property": ["r²SCAN single point with independent-particle optics (10 atoms, 300 k-points, 77 empty bands): 34 min on 4 vCPUs (AMD EPYC)."]}}